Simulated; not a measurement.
{"formula": "LiSr2NTe", "space_group": "P4/mmm", "property": "effective masses", "method": {"name": "r²SCAN without spin–orbit coupling or phonons, as the bare bands' conductivity masses, averaged over each edge's carriers at 300 K", "program": "The DFT code and BoltzTraP2 26.3.1"}, "notes": ["A carrier's mass is the harmonic mean over directions.", "The distance to the next band is the least at one k-point, among the states within 0.1 eV of the edge.", "Spin–orbit coupling on its heavy atoms can change the masses markedly.", "Spin–orbit coupling splits a degenerate valence top, and can make the holes' density-of-states mass lighter."], "caution": "Some of these results are doubtful; see the notes after them.", "structure": {"cell": {"a": 5.27, "c": 4.288}, "sites": [["Li", "1a", 0, 0, 0], ["Sr", "2e", 0, 0.5, 0.5], ["N", "1b", 0, 0, 0.5], ["Te", "1c", 0.5, 0.5, 0]], "relaxed_in": "r²SCAN", "starting_structure": "a calculated one from the Alexandria database"}, "values": {"electron_mass_mₑ": 0.29, "electron_masses_by_direction_mₑ": {"in the ab plane": 0.3, "along c": 0.27}, "electron_density_of_states_mass_mₑ": 0.26, "effective_density_of_conduction_states_at_300_K_per_cm3": 3.4e+18, "conduction_bottom_at": "Γ", "distance_to_the_next_conduction_band_eV": 1.01, "hole_mass_mₑ": 0.85, "hole_masses_by_direction_mₑ": {"in the ab plane": 0.57, "along c": 20}, "hole_density_of_states_mass_mₑ": 3.6, "effective_density_of_valence_states_at_300_K_per_cm3": 1.7e+20, "valence_top_at": "Z", "distance_to_the_next_valence_band_eV": 0.0}, "ground_state": {"method": "r²SCAN", "program": "dft", "energy_above_hull_meV_per_atom": 40, "magnetic_order": "none"}, "notes_on_the_results": {"notes": ["Two bands meet at the valence top, to within 5 meV.", "HSE06 puts the valence top at Γ, so the holes' masses may differ from these.", "The gap of these bands, 0.41 eV, is well under HSE06's with spin–orbit coupling, 0.92, so a light band's mass is probably too light.", "The remaining notes are on the crystal's structure and ground state.", "In r²SCAN, a gap as narrow as this crystal's is often half the real one, or less."], "on_the_method": {"known_error": "These bands' gap is far from HSE06's, which our tests don't cover, and a light band's mass can then be off by a factor of two or more."}}, "run_times": {"this_property": ["r²SCAN single point with band energies, 7 runs (5 atoms, 180 k-points): from 7 s (bands at 58 k-points) to 16 s (bands at 320 k-points) on 4 vCPUs (Intel Xeon), summing to 79 s.", "BoltzTraP2, band interpolation and Boltzmann transport (5 atoms, 3 bands, 678 irreducible k-points): 21 s on 4 vCPUs (AMD EPYC).", "Together these used 6.7 vCPU-minutes."]}}